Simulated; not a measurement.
{"film": "amorphous InGaZnO₄ (cooled at 270 K/ps)", "defect": "an oxygen vacancy", "method": "Plane-wave PAW DFT in VASP 6.6.1, with the potentials In_d, Ga_d_GW, Zn, O and H, at 450 eV, in a periodic amorphous cell of about 72 metal atoms, made self-consistent at the one k-point (¼, ¼, ¼). Each run begins with a rough one in PBEsol, which in a charged cell gives a BRMIX warning, as it starts from neutral atoms. Every run is a single point at a structure that r²SCAN relaxed in our DFT code, in a cell that a learned potential had quenched. A defect's structure is a minimum from a search about one site. It needn't be the lowest there, nor its charge the stable one. The cell has one defect for about 100 O, and a uniform background cancels any charge. Its O are matched to the perfect film's by the least movement, which also names any vacant site, and a distance from the defect is from the nearest of that site and its H. r²SCAN and LAK are meta-GGAs, and HSE06 is a screened hybrid. A quadrupole coupling, as NMR sees it, is C_Q = eQV_zz/h, where V_zz is the largest principal value in size of the electric field gradient at the nucleus, with the atoms at rest and no spin. η is that tensor's asymmetry, from 0 to 1, and near 1 the sign of C_Q means little. Q is 2.85783 for ²H, −25.58 for ¹⁷O, 772 for ¹¹⁵In, 107 for ⁷¹Ga and 122 for ⁶⁷Zn, in mb (Pyykkö, Mol. Phys. 116, 1328, 2018), the last good to 8%. The cores are frozen, so their polarisation is left out. The atoms described are any H, any hydroxyl's O, the nearest metal to any H on metal and, where electrons are trapped, the nearby metal or pair of metals whose spheres gain most s electrons in r²SCAN. Beside an H, those must also match the metals that hold the electrons in our DFT code. If that leaves no O or no metal, the most changed one is added, which is that within 4 Å whose 1s level the defect moves most, up or down. In, Ga and Zn count as bonded to O within 2.65, 2.35 and 2.5 Å, and to H within 2.45, 2.2 and 2.25, and H to O within 1.3.", "film's_making": "The film is modelled by 8 cubic, periodic and stoichiometric cells of 168 atoms, with no surface and no hydrogen of their own. A learned potential cooled each from a melt, at 270 K/ps from 1,900 to 700 K, at no pressure. r²SCAN relaxed the cells to zero pressure, though a cube keeps a shear stress of about 1 GPa, and aged them: it put a vacancy (neutral, and +2) or a proton at each O, or a hydride beside each metal atom, relaxed, undid that and relaxed again, and kept any form that was over 0.04 eV lower with no O–O or metal–metal bond. A wider search can still find lower ones. A sputtered or ALD film isn't made so, and its structure may differ.", "known_errors": "Against PySCF's r²SCAN with all electrons in 11 small molecules, the gradients at In, Ga and Zn were on average 10 to 12% too small with the usual potentials, and 2 to 4% with semicore ones, which free the next s and p shells. With either they were about 4% too small at O, and 3% too large at H. In four cells of amorphous InGaZnO₄, semicore potentials raised In's by 10%, Ga's by 9% and Zn's by 4%. No value here is corrected for that. In five defects' cells with the usual potentials, a cutoff of 600 eV or four k-points moved an element's in r²SCAN by under 1% on average. No larger cell was tried, and no second code has repeated a film.", "lab_check": "Against seven measured couplings of Zn, Ga and O in crystalline oxides and hydroxides, r²SCAN's median miss was 20%, which misses our bar of 15%, LAK's 20% and HSE06's 18%. r²SCAN's were 20 to 26% too small at three Ga, 43% at the one Zn, and up to 17% too large at three O. With semicore potentials, which we tried afterwards, its median miss was 18%. We found none at In or H, or in a film.", "series": "Quadrupole couplings: oxygen vacancies in amorphous InGaZnO₄ (cooled at 270 K/ps)", "cell": {"name": "cell 7, site 73", "atoms_with_no_defect": "In24 Ga24 Zn24 O96", "side_Å": 12.9, "film's_density_g/cm³": 5.75}, "charge": "+2", "metals_about_the_vacant_site_in_the_perfect_film": "GaZn2", "atoms_within_4_Å_of_the_defect_or_described_below,_by_their_numbers_in_this_cell,_xyz_in_Å": "the vacant site: 0.00 0.00 0.00; Ga 29: -0.47 -0.97 -1.69; O 129: -1.69 0.36 -1.04; O 107: 0.56 -2.20 -0.78; O 132: 0.25 2.54 -1.23; O 119: -0.80 0.91 2.58; Ga 25: -1.55 2.30 -1.15; Zn 58: 0.89 -2.67 1.11; Zn 66: 1.61 2.57 0.18; Ga 39: -2.89 -0.93 -0.43; O 105: -2.46 -1.44 1.30; Zn 49: -1.15 -0.99 2.90; O 138: 2.61 -1.66 1.14; O 115: 3.05 1.28 0.12; O 111: 0.05 -0.41 -3.30; O 75: -1.99 -2.16 -1.66; O 118: 0.54 -1.81 2.82; O 157: -2.11 2.82 0.52; Ga 26: -2.25 1.91 2.12; Ga 46: 3.24 0.78 -1.59; Ga 31: 0.70 1.75 3.22; Ga 30: 2.27 -2.59 -1.47; O 78: 2.93 -0.99 -2.18; O 73: 1.21 3.05 2.01; Ga 47: 2.49 -1.00 2.88", "about_this_form": ["A wider search in r²SCAN has since found a lower form at this site and charge.", "The film doesn't go back once this defect is undone, so its changes include a lasting rearrangement."], "nuclei": [{"nucleus": "¹⁷O of atom 111", "is": "the most changed O within 4 Å", "neighbours_(and_how_many_O_each_metal_has)": "Ga at 1.78 Å (4 O), Zn at 1.89 Å (4 O), Zn at 1.96 Å (6 O)", "from_the_defect_Å": 3.32, "in_the_perfect_film": "Ga at 1.79 Å (4 O), Zn at 1.95 Å (5 O), Zn at 1.96 Å (4 O)", "moved_from_there_Å": 0.27, "in_the_perfect_film_in_r²SCAN": {"C_Q_MHz": 5.53, "η": 0.27}, "C_Q_MHz": {"r²SCAN": 5.66, "LAK": 5.25, "HSE06": 5.85}, "η": {"r²SCAN": 0.24, "LAK": 0.25, "HSE06": 0.26}}, {"nucleus": "⁷¹Ga of atom 29", "is": "the most changed metal within 4 Å", "neighbours": "O at 1.78, 1.84, 1.92 and 1.93 Å; nearest metal Ga at 2.73 Å", "from_the_defect_Å": 2.01, "in_the_perfect_film": "O at 1.79, 1.83, 1.89 and 1.97 Å; nearest metal Zn at 2.78 Å", "moved_from_there_Å": 0.22, "in_the_perfect_film_in_r²SCAN": {"C_Q_MHz": -29.4, "η": 0.9}, "C_Q_MHz": {"r²SCAN": 27.2, "LAK": 27.2, "HSE06": 28.5}, "η": {"r²SCAN": 0.68, "LAK": 0.68, "HSE06": 0.69}}], "other_atoms_within_4_Å": {"columns": "the atom (and its neighbours), its distance from the defect in Å, C_Q in MHz in the perfect film in r²SCAN, the same here in r²SCAN, LAK and HSE06, and η here in r²SCAN", "rows": ["O 129 (Ga3, was Ga2Zn) 2.01 5.01 5.92 5.57 6.12 0.22", "O 107 (InGa2Zn) 2.40 1.67 -4.02 -3.82 -4.14 0.80", "O 132 (InGaZn, was InGaZn2) 2.84 2.83 4.70 4.38 4.89 0.61", "O 119 (Ga2Zn) 2.85 5.65 5.20 4.70 5.43 0.53", "Ga 25 (4 O) 3.00 20.1 16.6 16.7 17.3 0.25", "Zn 58 (5 O, was 4 O) 3.02 -24.0 15.2 15.5 15.3 0.39", "Zn 66 (4 O) 3.04 10.0 22.5 23.0 23.1 0.29", "Ga 39 (4 O) 3.06 18.3 25.6 25.7 26.5 0.68", "O 105 (In2GaZn, was In2Ga) 3.14 4.41 -3.05 -2.91 -3.13 0.85", "Zn 49 (4 O) 3.27 -28.0 24.3 24.7 25.0 0.87", "O 138 (Ga2Zn) 3.30 4.88 3.97 3.72 4.15 0.79", "O 115 (GaZn2) 3.31 5.19 5.80 5.35 5.98 0.39", "O 75 (InGa2Zn) 3.37 -2.59 -1.24 -1.20 -1.27 0.22", "O 118 (InGaZn2) 3.40 2.13 1.75 1.63 1.81 0.91", "O 157 (Ga2Zn) 3.56 4.55 3.68 3.39 3.86 0.76", "Ga 26 (4 O) 3.63 14.4 12.4 12.5 13.2 0.37", "Ga 46 (4 O) 3.70 -20.1 -21.3 -21.3 -22.6 0.37", "Ga 31 (4 O) 3.73 12.0 -9.8 -9.7 -10.2 0.88", "Ga 30 (4 O) 3.75 -16.9 13.9 13.8 14.2 0.95", "O 78 (Ga2Zn2) 3.79 -2.39 -2.99 -2.80 -3.18 0.42", "O 73 (Ga2Zn) 3.85 4.66 5.52 5.17 5.72 0.62", "Ga 47 (5 O) 3.94 -16.1 -18.7 -18.9 -19.4 0.68"]}, "run_times": ["r²SCAN ground state, with core levels and field gradients, in VASP, 2 runs (167 to 168 atoms): 680 to 818 s each on 16 vCPUs (AMD EPYC).", "LAK ground state, with core levels and field gradients, in VASP (167 atoms): 858 s on 16 vCPUs (AMD EPYC).", "HSE06 ground state, with core levels and field gradients, in VASP (167 atoms): 3,649 s on 16 vCPUs (Intel Xeon)."]}